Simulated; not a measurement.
{"formula": "KPbVCl6", "space_group": "P312", "property": "refractive index and optical absorption", "method": {"name": "r²SCAN+U+rVV10 by independent particles, moved to HSE06's gap, without excitons, local fields, phonons or spin–orbit coupling", "program": "dft", "known_error": "We have no test on magnets, and in our tests on 54 other crystals with direct gaps over 1.2 eV, it missed the refractive index measured below the gap by 3% on average."}, "notes": ["HSE06 can hold up moments and open a false gap in a compound that is really a metal, as many with one d electron or a mixed valence are.", "The onsets share the error of HSE06's gap. In our tests on 44 magnetic insulators of 3d metals, HSE06 missed the measured gap, mostly an edge of absorption, by 0.7 eV on average, and was usually too wide.", "Coordinates of k are in the reciprocal axes of the conventional cell.", "The remaining notes are on the crystal's structure and ground state.", "In our tests on five chlorides and bromides, the gap in r²SCAN with a U was up to 1.5 eV too narrow.", "r²SCAN+U+rVV10 can choose the wrong magnetic order, or give one to a crystal that really has none."], "caution": "Some of these results are doubtful; see the notes after them.", "values": {"refractive_index_at_long_wavelengths": 1.82, "electronic_permittivity": 3.33, "refractive_index_at_589_nm": 1.9, "refractive_index_at_589_nm_by_polarisation": {"across c": 1.94, "along c": 1.8}, "birefringence_at_long_wavelengths": 0.091, "birefringence_at_589_nm": 0.137, "abbe_number": null, "onset_of_direct_absorption_at_1_per_μm_eV": 2.48, "onset_above_band_gap_eV": 0.04, "onset_of_direct_absorption_at_10_per_μm_eV": 3.56, "direct_absorption_at_589_nm_per_μm": 0, "efficiency_of_an_ideal_solar_cell_0.5_μm_thick_by_direct_absorption_percent": 10.2}, "structure": {"cell": {"a": 6.967, "c": 6.271}, "sites": [["K", "1a", 0, 0, 0], ["Pb", "1d", "1/3", "2/3", 0.5], ["V", "1f", "2/3", "1/3", 0.5], ["Cl", "6l", 0.3893, 0.0507, 0.7235]], "relaxed_in": "r²SCAN+U+rVV10 (U = 1 eV on V)", "starting_structure": "a calculated one from the Alexandria database"}, "ground_state": {"method": "r²SCAN+U+rVV10", "program": "dft", "energy_above_hull_meV_per_atom": 48, "magnetic_order": "ferromagnetic", "kind_of_order_is_decided_in_this_method": false}, "notes_on_the_results": {"notes": ["Every transition is moved up by 1.26 eV, which makes the least direct gap 2.46 eV, as in HSE06. That is also its band gap, to within 0.02 eV.", "The transition across r²SCAN+U+rVV10's least direct gap, at a point near k = (0.33, 0.33, 0.05), is weak: its Kane energy 2|p|²/m is 0.05 eV, as a mean over polarisations (0.07 across c and 0.00 along c). No transition at that point up to 3.0 eV higher has a mean Kane energy of 1 eV.", "Some polarisation reaches 1 per μm at 2.47 eV, but from 3.18 to 3.46 eV none does, and only at 3.88 eV do they all. By axis, it is first reached at 2.47 eV across c and 3.79 eV along c. In between, the strongest absorption falls back to 0.00 per μm, at 3.38 eV.", "Up to 9 eV, the mean ε₂, smoothed by 0.1 eV, has 7 peaks, of which the lowest in energy and the most prominent are 0.57 at 2.7 eV, 1.1 at 4.6 eV, 3.4 at 6.4 eV and 6.7 at 7.2 eV.", "The mean index rises by 0.1394 from 656 to 486 nm, for an Abbe number of 6.4, which doesn't count, since the crystal absorbs at or near those wavelengths.", "Sunlight (AM1.5G) offers 6.9 mA/cm² above the band gap of 2.44 eV, of which a film 500 nm thick on a mirror, with no reflection at its front, absorbs 5.2. With only the radiative loss of a perfect absorber with that gap, a film's efficiency would be 10.2%. That is as uncertain as the absorption near the edge.", "The shift exceeds the gap that it corrects, so the strength of the absorption near the edge is uncertain. Where that absorption is strong, the index is uncertain too, even at long wavelengths. In a magnet one shift for all transitions is crude, and those within an ion's own shell, which colour many such crystals, are missing. If p, d or f levels of Pb form a band edge, spin–orbit coupling mixes them, which can brighten a weak or forbidden transition, though not one that parity forbids, and can shrink the spread between polarisations.", "A weaker band lies below the main absorption, and the onset at 1 per μm may be either's.", "The remaining notes are on the crystal's structure and ground state.", "The magnetic order is undecided, since the lowest states are too close to rank with confidence.", "The gap depends on the order: in r²SCAN+U+rVV10 and on the same k-points, another state, with opposed spins and no net moment, has a gap that is 0.07 eV wider."]}, "run_times": {"this_property": ["HSE06 single point with band energies (9 atoms, 36 k-points, bands at 5 k-points, spin-polarised): 24 s on 16 vCPUs (AMD EPYC).", "r²SCAN+U+rVV10 single point with independent-particle optics (9 atoms, 150 k-points, 92 bands, k·p interpolation between the k-points, spin-polarised): 70 s on 4 vCPUs (AMD EPYC).", "r²SCAN+U+rVV10 single point with independent-particle optics (9 atoms, 150 k-points, 1 k-point for the optics, 20 empty bands, spin-polarised): 1.8 min on 4 vCPUs (Intel Xeon).", "Together these used 18 vCPU-minutes."]}}